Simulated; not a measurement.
{"formula": "Ta2V4C3As3", "space_group": "C2/c", "property": "relaxed structure and formation energy", "method": {"name": "r²SCAN", "program": "dft", "known_error": "On magnetic metals in our tests, it missed measured formation enthalpies by 0.08 eV per atom and volumes by 2% on average. Its competing phases and elements may have used any of our builds. Put on one zero, their energies agreed within 0.13 meV per atom in nine of ten, but about one magnetic run in fifty ended in another state."}, "notes": ["A learned potential took the relaxation's first steps, and DFT finished it. No distortion of lower symmetry was looked for, except any that an order of spins or orbitals brings, so the crystal may be unstable against one.", "The values with spin–orbit coupling rest on a further run, with no atom moved and the spins started along c. All the others leave it out.", "The hull is built from a list of measured and predicted phases of these elements, in the same method. Most of those were relaxed by a learned potential and then loosely by DFT, which in a few left the potential's cell as it was.", "In our tests the cohesive energies of 22 transition metals missed by 0.4 eV per atom on average, and a compound carries its elements' errors in proportion.", "The states at the Fermi level are averaged over about 0.1 eV.", "A label such as V1 counts that element's sites, in the structure's order.", "The formation energy is relative to bcc Ta, bcc V, graphite and black As (not its usual form).", "Our list of phases has no other structure of this formula, so none was compared."], "caution": "Some of these results are doubtful; see the notes after them.", "values": {"formation_energy_eV_per_atom": -0.629, "energy_above_hull_meV_per_atom": 30, "cohesive_energy_eV_per_atom": 6.13, "band_gap_eV": 0.0, "states_at_fermi_level_per_eV_per_atom": 0.46, "unenhanced_sommerfeld_coefficient_mJ_per_K2_per_mol_of_atoms": 1.09, "density_g_per_cm3": 9.02, "volume_Å3_per_atom": 12.68, "magnetic_order": "antiferromagnetic", "kind_of_order_is_decided_in_this_method": false, "net_moment_μB_per_formula_unit": 0.0, "formation_energy_with_spin_orbit_eV_per_atom": -0.628, "band_gap_with_spin_orbit_eV": 0.0, "states_at_fermi_level_with_spin_orbit_per_eV_per_atom": 0.46, "dimensions_of_bonding": 3, "is_polar": false, "nearest_neighbours_Å": {"V–C": 2.08, "Ta–C": 2.15, "V–As": 2.56}, "neighbours": {"Ta": "3 C (1 at 2.15 and 2 at 2.18 Å), 3 As (2 at 2.63 and 1 at 2.64 Å), 8 V at 2.85 to 3.23 Å and 2 Ta at 2.94 and 3.49 Å [TaC₃As₃ octahedron, angles 81 to 95°]", "V1 and V2": "3 C at 2.08 to 2.12 Å, 3 As at 2.56 to 2.58 Å, 5 V (2 at 2.74 and 3 at 3.16 to 3.23 Å) and 4 Ta at 2.85 to 3.23 Å [VC₃As₃ octahedron, angles 74 to 99°]", "C1 and C2": "4 V at 2.08 to 2.12 Å and 2 Ta at 2.15 to 2.18 Å", "As1 and As2": "4 V at 2.56 to 2.58 Å and 2 Ta at 2.63 to 2.64 Å"}, "lowest_mixture_of_other_formulas": [{"formula": "VAs", "space_group": "Cmcm", "share_of_atoms": 0.417, "formation_energy_eV_per_atom": -0.658, "structure_is_from": "the Materials Project"}, {"formula": "TaC", "space_group": "Fm-3m", "share_of_atoms": 0.292, "formation_energy_eV_per_atom": -0.688, "structure_is_from": "the Materials Project"}, {"formula": "V6C5", "space_group": "P3_112", "share_of_atoms": 0.229, "formation_energy_eV_per_atom": -0.662, "structure_is_from": "the Materials Project"}, {"formula": "TaAs2", "space_group": "C2/m", "share_of_atoms": 0.062, "formation_energy_eV_per_atom": -0.537, "structure_is_from": "the Materials Project"}], "energy_above_that_mixture_meV_per_atom": 30}, "structure": {"cell": {"a": 9.569, "b": 5.522, "c": 11.948, "beta": 105.49}, "sites": [["Ta", "8f", 0.052, 0.0846, 0.9014], ["V", "8f", 0.1132, 0.421, 0.0891], ["V", "8f", 0.2183, 0.4138, 0.4109], ["C", "4c", 0.25, 0.25, 0], ["C", "8f", 0.0836, 0.2515, 0.5], ["As", "4e", 0, 0.56, 0.25], ["As", "8f", 0.1781, 0.0951, 0.2495]], "relaxed_in": "r²SCAN", "before_relaxation": {"source": "a calculated one from the Open Quantum Materials Database", "space_group": "C2/c", "cell": {"a": 9.554, "b": 5.514, "c": 12.041, "beta": 105.31}, "sites": [["Ta", "8f", 0.0518, 0.0842, 0.9014], ["V", "8f", 0.113, 0.4204, 0.0883], ["V", "8f", 0.2191, 0.4139, 0.4119], ["C", "4c", 0.25, 0.25, 0], ["C", "8f", 0.0838, 0.2526, 0.5], ["As", "4e", 0, 0.5581, 0.25], ["As", "8f", 0.179, 0.0958, 0.2495]]}}, "notes_on_the_results": {"notes": ["Through its 3 C and 3 As, Ta shares a face with 1 Ta, edges with 1 Ta and 8 V, and corners with 1 Ta (Ta–C–Ta 180°) and 8 V. Through its 3 C and 3 As, each V shares a face with 1 V, edges with 4 Ta and 5 V, and corners with 4 Ta and 5 V (V–C/As–V 143 to 180°).", "The magnetic order is undecided, since the lowest states are too close to rank with confidence. Only some starts reach its moments, and DFT often gives such a metal moments that the real one lacks, so this one's may not be real."]}, "run_times": {"relaxation_and_ground_state": ["The learned potential PET-OMat, first guess at the structure, which DFT may not use (24 atoms): 7 s on 4 vCPUs (AMD EPYC).", "r²SCAN single point, 58 runs: from 17 s (24 atoms, 120 k-points, light settings) to 4.7 min (24 atoms, 120 k-points, spin-polarised, light settings) on 16 vCPUs, summing to 64 min.", "r²SCAN single point (24 atoms, 32 k-points, spin-polarised): 54 s on 4 vCPUs (Intel Xeon).", "r²SCAN relaxation, 3 runs (24 atoms, 144 k-points): from 19 s (6 steps) to 2.1 min (spin-polarised, 6 steps) on 16 vCPUs, summing to 3.2 min.", "r²SCAN single point with band energies (24 atoms, 288 k-points, bands at 219 k-points, spin-polarised): 1.9 min on 16 vCPUs (AMD EPYC).", "r²SCAN single point with density of states (24 atoms, 81 k-points, 648-point k-mesh for the density of states, spin-polarised): 54 s on 16 vCPUs (AMD EPYC).", "r²SCAN+SOC single point with density of states (24 atoms, 81 k-points, 648-point k-mesh for the density of states): 7.8 min on 16 vCPUs (Intel Xeon).", "Together these used 21 vCPU-hours."]}}